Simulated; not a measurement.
{"film": "amorphous In–Ga–Zn oxide (In:Ga:Zn = 1:3:2)", "defect": "an oxygen vacancy", "method": "Plane-wave PAW DFT in VASP 6.6.1, with the potentials In_d, Ga_d_GW, Zn, O and H, at 450 eV, in a periodic amorphous cell of about 72 metal atoms, made self-consistent at the one k-point (¼, ¼, ¼). Each run begins with a rough one in PBEsol, which in a charged cell gives a BRMIX warning, as it starts from neutral atoms. Every run is a single point at a structure that r²SCAN relaxed in our DFT code, in a cell that a learned potential had quenched. A defect's structure is a minimum from a search about one site. It needn't be the lowest there, nor its charge the stable one. The cell has one defect for about 100 O, and a uniform background cancels any charge. Its O are matched to the perfect film's by the least movement, which also names any vacant site, and a distance from the defect is from the nearest of that site and its H. r²SCAN and LAK are meta-GGAs, and HSE06 is a screened hybrid. A quadrupole coupling, as NMR sees it, is C_Q = eQV_zz/h, where V_zz is the largest principal value in size of the electric field gradient at the nucleus, with the atoms at rest and no spin. η is that tensor's asymmetry, from 0 to 1, and near 1 the sign of C_Q means little. Q is 2.85783 for ²H, −25.58 for ¹⁷O, 772 for ¹¹⁵In, 107 for ⁷¹Ga and 122 for ⁶⁷Zn, in mb (Pyykkö, Mol. Phys. 116, 1328, 2018), the last good to 8%. The cores are frozen, so their polarisation is left out. The atoms described are any H, any hydroxyl's O, the nearest metal to any H on metal and, where electrons are trapped, the nearby metal or pair of metals whose spheres gain most s electrons in r²SCAN. Beside an H, those must also match the metals that hold the electrons in our DFT code. If that leaves no O or no metal, the most changed one is added, which is that within 4 Å whose 1s level the defect moves most, up or down. In, Ga and Zn count as bonded to O within 2.65, 2.35 and 2.5 Å, and to H within 2.45, 2.2 and 2.25, and H to O within 1.3.", "film's_making": "The film is modelled by 8 cubic, periodic and stoichiometric cells of 168 atoms, with no surface and no hydrogen of their own. A learned potential cooled each from a melt, at 10 K/ps from 1,900 to 700 K, at no pressure. r²SCAN relaxed the cells to zero pressure, though a cube keeps a shear stress of about 1 GPa, and aged them: it put a vacancy (neutral, and +2) or a proton at each O, or a hydride beside each metal atom, relaxed, undid that and relaxed again, and kept any form that was over 0.04 eV lower with no O–O or metal–metal bond. A wider search can still find lower ones. A sputtered or ALD film isn't made so, and its structure may differ.", "known_errors": "Against PySCF's r²SCAN with all electrons in 11 small molecules, the gradients at In, Ga and Zn were on average 10 to 12% too small with the usual potentials, and 2 to 4% with semicore ones, which free the next s and p shells. With either they were about 4% too small at O, and 3% too large at H. In four cells of amorphous InGaZnO₄, semicore potentials raised In's by 10%, Ga's by 9% and Zn's by 4%. No value here is corrected for that. In five defects' cells with the usual potentials, a cutoff of 600 eV or four k-points moved an element's in r²SCAN by under 1% on average. No larger cell was tried, and no second code has repeated a film.", "lab_check": "Against seven measured couplings of Zn, Ga and O in crystalline oxides and hydroxides, r²SCAN's median miss was 20%, which misses our bar of 15%, LAK's 20% and HSE06's 18%. r²SCAN's were 20 to 26% too small at three Ga, 43% at the one Zn, and up to 17% too large at three O. With semicore potentials, which we tried afterwards, its median miss was 18%. We found none at In or H, or in a film.", "series": "Quadrupole couplings: oxygen vacancies in amorphous In–Ga–Zn oxide (In:Ga:Zn = 1:3:2)", "cell": {"name": "cell 2, site 112", "atoms_with_no_defect": "In12 Ga36 Zn24 O96", "side_Å": 12.81, "film's_density_g/cm³": 5.48}, "charge": "0", "metals_about_the_vacant_site_in_the_perfect_film": "Ga3", "atoms_within_4_Å_of_the_defect_or_described_below,_by_their_numbers_in_this_cell,_xyz_in_Å": "the vacant site: 0.00 0.00 0.00; Ga 47: -0.15 1.11 -0.83; Ga 46: 1.09 0.20 1.17; O 73: -1.73 0.90 -1.81; O 158: 2.71 -0.02 0.23; O 104: 1.12 -1.58 -2.00; O 150: 1.31 1.35 -2.15; O 95: -1.05 -1.31 2.32; O 108: 0.88 1.68 2.27; O 140: -0.33 3.04 -0.42; O 84: -2.70 1.29 0.85; Ga 45: -0.08 -2.88 -1.53; Zn 48: -2.66 -0.43 1.89; O 115: 1.75 -0.96 2.64; O 146: -1.71 -2.14 -1.90; Zn 68: 2.67 -1.81 -0.84; O 105: 0.29 -3.43 0.23; Ga 16: 0.30 3.19 1.37; Zn 53: -1.71 -0.60 -3.10; Ga 27: 1.70 -0.28 -3.20; Zn 49: 3.18 1.32 -1.26; Ga 24: -3.25 1.45 -0.90; In 8: -1.17 -3.34 1.73", "nuclei": [{"nucleus": "¹⁷O of atom 158", "is": "the most changed O within 4 Å", "neighbours_(and_how_many_O_each_metal_has)": "Ga at 1.89 Å (3 O), Zn at 1.98 Å (4 O), Zn at 2.06 Å (5 O), Zn at 2.08 Å (5 O)", "from_the_defect_Å": 2.72, "in_the_perfect_film": "Ga at 1.79 Å (4 O), Zn at 1.93 Å (5 O), Zn at 1.94 Å (4 O)", "moved_from_there_Å": 0.73, "in_the_perfect_film_in_r²SCAN": {"C_Q_MHz": 4.51, "η": 0.72}, "C_Q_MHz": {"r²SCAN": 3.16, "LAK": 3.06, "HSE06": 3.22}, "η": {"r²SCAN": 0.28, "LAK": 0.21, "HSE06": 0.3}}, {"nucleus": "⁷¹Ga of atom 47", "is": "a metal with a share of the trapped electrons", "neighbours": "O at 1.87, 1.98 and 1.99 Å; nearest metal Ga at 2.53 Å", "from_the_defect_Å": 1.4, "in_the_perfect_film": "O at 1.82, 1.87, 1.87 and 1.89 Å; nearest metal Zn at 2.99 Å", "moved_from_there_Å": 0.47, "s_electrons_gained_in_r²SCAN": 0.11, "in_the_perfect_film_in_r²SCAN": {"C_Q_MHz": 9.8, "η": 0.91}, "C_Q_MHz": {"r²SCAN": -25.5, "LAK": -26.9, "HSE06": -26.9}, "η": {"r²SCAN": 0.46, "LAK": 0.45, "HSE06": 0.45}}, {"nucleus": "⁷¹Ga of atom 46", "is": "a metal with a share of the trapped electrons", "neighbours": "O at 1.85, 1.89 and 1.99 Å; nearest metal Ga at 2.53 Å", "from_the_defect_Å": 1.61, "in_the_perfect_film": "O at 1.79, 1.82, 1.88 and 1.89 Å; nearest metal Ga at 3.09 Å", "moved_from_there_Å": 0.29, "s_electrons_gained_in_r²SCAN": 0.07, "in_the_perfect_film_in_r²SCAN": {"C_Q_MHz": -17.0, "η": 0.57}, "C_Q_MHz": {"r²SCAN": 28.9, "LAK": 29.7, "HSE06": 29.9}, "η": {"r²SCAN": 0.12, "LAK": 0.11, "HSE06": 0.12}}], "other_atoms_within_4_Å": {"columns": "the atom (and its neighbours), its distance from the defect in Å, C_Q in MHz in the perfect film in r²SCAN, the same here in r²SCAN, LAK and HSE06, and η here in r²SCAN", "rows": ["O 73 (Ga2Zn) 2.66 4.71 4.91 4.55 5.16 0.60", "O 104 (Ga2Zn) 2.78 5.27 4.72 4.41 4.90 0.94", "O 150 (Ga2Zn2) 2.86 3.87 2.98 2.91 3.05 0.55", "O 95 (InGaZn) 2.86 5.21 3.93 3.64 4.16 0.72", "O 108 (Ga2Zn) 2.96 5.93 5.36 4.95 5.57 0.52", "O 140 (Ga2Zn) 3.09 5.44 4.55 4.31 4.67 0.53", "O 84 (Ga2Zn) 3.11 4.31 4.00 3.76 4.15 0.52", "Ga 45 (4 O) 3.26 -13.0 -9.7 -9.7 -10.3 0.81", "Zn 48 (4 O) 3.29 23.7 24.1 24.4 24.6 0.93", "O 115 (Ga3Zn) 3.32 -2.97 -3.22 -3.12 -3.31 0.19", "O 146 (GaZn2) 3.33 5.06 4.47 4.11 4.63 0.75", "Zn 68 (5 O, was 4 O) 3.33 -27.8 28.0 28.6 28.1 0.31", "O 105 (InGa2, was InGaZn) 3.45 4.90 4.29 4.01 4.49 0.47", "Ga 16 (4 O) 3.49 -14.8 -12.3 -12.3 -13.0 0.41", "Zn 53 (4 O) 3.59 13.1 -9.7 -9.8 -9.9 0.19", "Ga 27 (5 O) 3.64 -16.6 -17.7 -17.8 -18.4 0.49", "Zn 49 (5 O) 3.66 8.7 14.5 14.9 14.3 0.24", "Ga 24 (4 O) 3.67 -6.7 7.6 7.6 8.0 0.96", "In 8 (5 O) 3.94 -226 -219 -216 -232 0.53"]}, "run_times": ["r²SCAN ground state, with core levels and field gradients, in VASP, 2 runs (167 to 168 atoms): 660 to 725 s each on 16 vCPUs (AMD EPYC).", "LAK ground state, with core levels and field gradients, in VASP (167 atoms): 1,111 s on 16 vCPUs (AMD EPYC).", "HSE06 ground state, with core levels and field gradients, in VASP (167 atoms): 3,557 s on 16 vCPUs (AMD EPYC)."]}